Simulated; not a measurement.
{"material": "amorphous SiO₂/largely crystalline HfO₂ with an oxide layer of 75% Sr and 25% Pr", "family": "dipole layers between amorphous silica and largely crystalline hafnia", "design": {"dopant": "Sr", "codopant": "Pr", "share": 25}, "added_cations_1e14_per_cm2": {"Pr": 1.81, "Sr": 5.44}, "method": "Learned potentials made this structure. NEP89 quenched the two films, and PET-MAD relaxed them, and then, with every mass set to 25 u, melted the middle of the stack at 5000 K, held it at 3200 K for 4.5 ps, cooled it to 1400 K in 9 ps and then to 100 K, and relaxed it. r²SCAN in our DFT code at 500 eV (PAW, Γ point, dipole correction) then relaxed it for up to 12 steps, towards 0.12 eV/Å. Atoms tagged 0 stayed where the potentials put them, and those tagged 2 moved as one body. The undoped stacks' and crystalline oxides' values were calculated beforehand in our DFT code, with the same PAW files. A threshold shift is the vacuum step of a blank, which is the same stack with a layer of HfO₂, less this stack's. The learned potential is poor for open 4f shells, so it melted La in place of Pr, and only the DFT relaxation tells the two apart. There Pr is trivalent, with its 4f electrons held in the core, so their levels are left out of the gap.", "check_against_measurements": "This method missed its check: for six elements, differences between mean shifts were 0.32 V off, where 0.25 was allowed and predicting no change gives 0.44. That supports a large change's direction, and not its size. The other quantities are unchecked. No measured shift was compared for Pr. Measured with Sr alone, in other stacks: the most negative of five caps of unknown dose (Kirsch et al., Applied Physics Letters, 2008), whose shifts were 0.25 to 0.6 V in size (Sivasubramani et al., VLSI Symposium 2007).", "limits": "There is no silicon channel, gate metal or fixed charge, and the layer was put at the interface by hand. The potentials have no explicit long-range electrostatics. PET-MAD's energies favour large dipoles more than r²SCAN's do, so it probably exaggerates differences between layers. The slab's free faces can set its gap. The melt's height is fixed by an assumed volume for each oxide, which the added thickness mostly repeats.", "note": "This is one small glass. Its step scatters from glass to glass by 0.6 to 1.2 V, depending on the layer, so only the mean of many is a prediction. A state's shares are as our DFT code divides it among the atoms, and another division would give other shares.", "caution": "Some of these results are doubtful; see the notes after them.", "zero_of_the_shifts": "The blank only adds HfO₂ to HfO₂, which should shift nothing, yet its vacuum step lies 0.26 ± 0.05 V from that of the stack with no layer, for an unknown cause. So the zero of these shifts is unsure by about that much, and those from the blank were mostly more negative than the measured ones.", "threshold_shift_of_all_cells_V": {"mean": -0.888, "standard_error": 0.077, "cells": 127, "mean_from_the_stack_with_no_layer": -0.621}, "r2SCAN": {"vacuum_step_hafnia_less_silica_eV": 0.34, "slab_gap_eV": 2.998, "highest_filled_state_shares": {"O": 0.92, "Si": 0.0, "Hf": 0.01, "Pr": 0.05, "Sr": 0.03}, "lowest_empty_state_shares": {"O": 0.62, "Si": 0.34, "Hf": 0.0, "Pr": 0.0, "Sr": 0.03}, "threshold_shift_V": -1.924, "largest_force_left_eV_per_angstrom": 0.265, "dopants": {"Pr": {"effective_coordination_number": 5.28, "oxygen_bond_angstrom": 2.423, "share_of_its_oxygens_on_Si": 0.17, "share_of_its_oxygens_on_Hf": 0.75}, "Sr": {"effective_coordination_number": 4.88, "oxygen_bond_angstrom": 2.485, "share_of_its_oxygens_on_Si": 0.61, "share_of_its_oxygens_on_Hf": 0.43}}, "Si_O_Si_bridges": 43, "oxygens_on_one_Si": 10, "O_O_bonds": 0}, "structure_from_the_learned_potentials": {"cell_angstrom": [10.5, 10.5, 29.0], "elements": "O O Si O O O O Si O O O Si O O O Si O Si Si O O O O O O O Si O Si Si O O O Si O O Si O Si O Si O O O O Si O O Si O Si O O O O Si O O Si O O Si Si O O Si Si O Si Si O O O Hf O Hf O Hf Hf Hf Hf Hf O O O O O Hf O O O O O O O Hf O Hf O Hf O Hf O O Hf O Hf O Hf O O O Hf O O O O Hf O O O O O Hf O Hf Hf O O O Hf O Hf O O O O Hf O Hf O O O O Pr O O Sr O O Sr O Sr Sr Sr O Pr O Sr O O", "tags": "01110110011110011111010011011001010100000110011000001100011110110000110111122212122222121112121122212221112212111122212212121121121111112222212111111111111111111", "positions_angstrom": [[8.967, 6.445, 8.218], [8.649, 0.291, 13.267], [3.168, 1.869, 12.876], [4.469, 6.892, 9.759], [9.405, 0.626, 8.104], [7.341, 7.448, 10.115], [9.097, 4.927, 10.32], [9.169, 3.607, 6.349], [5.308, 5.463, 5.391], [3.766, 3.3, 13.245], [0.457, 9.481, 15.75], [0.39, 7.802, 11.051], [2.119, 7.669, 11.048], [7.286, 8.563, 7.982], [1.901, 3.538, 7.631], [0.806, 2.678, 11.369], [8.204, 2.268, 10.057], [2.053, 4.341, 9.021], [9.262, 1.074, 9.692], [3.036, 9.439, 9.752], [4.008, 9.13, 7.471], [3.683, 4.64, 9.168], [6.119, 5.39, 7.823], [0.86, 5.498, 8.892], [3.658, 0.835, 13.987], [10.309, 8.916, 12.096], [3.455, 10.267, 8.466], [5.642, 2.968, 10.232], [3.613, 8.134, 10.508], [6.698, 5.622, 6.271], [3.082, 10.198, 5.309], [0.157, 1.634, 10.31], [2.336, 0.606, 7.643], [8.882, 9.749, 12.104], [7.866, 4.524, 5.924], [1.562, 1.902, 12.569], [9.377, 0.523, 6.478], [7.292, 7.122, 5.916], [1.704, 3.716, 6.029], [3.676, 7.601, 5.176], [1.979, 0.696, 6.048], [0.141, 6.349, 11.681], [4.964, 8.617, 11.375], [3.804, 6.419, 7.355], [4.608, 0.813, 8.989], [5.849, 9.682, 16.414], [6.276, 0.86, 11.125], [8.884, 2.026, 6.025], [8.414, 7.812, 8.893], [9.402, 3.874, 7.934], [4.685, 5.792, 8.546], [0.396, 0.261, 5.9], [1.826, 3.549, 10.414], [4.69, 5.349, 15.126], [2.661, 4.949, 5.466], [9.754, 5.168, 8.839], [0.123, 4.007, 5.667], [10.343, 3.698, 12.186], [6.997, 2.401, 11.126], [6.115, 6.558, 12.414], [9.933, 8.104, 9.683], [7.172, 8.71, 6.348], [9.567, 5.146, 11.903], [3.719, 1.379, 11.387], [8.358, 9.813, 5.979], [4.127, 9.036, 5.854], [3.829, 6.07, 5.772], [2.122, 2.226, 5.472], [6.498, 7.763, 11.467], [4.943, 1.478, 10.381], [5.762, 9.239, 5.682], [8.769, 10.303, 10.553], [3.614, 3.231, 16.454], [7.274, 3.322, 18.217], [7.048, 8.586, 16.157], [3.96, 9.343, 22.29], [0.458, 5.462, 23.77], [2.207, 1.506, 23.393], [3.98, 8.34, 18.344], [7.455, 4.099, 22.3], [5.686, 5.83, 19.72], [2.208, 6.758, 23.398], [9.198, 5.509, 21.818], [7.46, 7.906, 23.824], [9.196, 0.258, 21.807], [0.458, 7.904, 23.82], [4.034, 9.585, 20.059], [0.457, 4.096, 22.295], [7.421, 9.58, 20.155], [5.726, 7.229, 18.182], [0.225, 1.548, 19.552], [5.711, 8.228, 22.009], [0.057, 2.222, 16.522], [2.207, 5.508, 21.814], [3.871, 6.911, 19.909], [3.018, 5.222, 16.279], [7.455, 2.654, 23.822], [7.457, 9.345, 22.29], [9.204, 2.982, 22.006], [9.251, 5.661, 19.59], [9.207, 8.228, 22.006], [0.456, 9.344, 22.291], [7.452, 0.212, 23.764], [0.498, 4.335, 20.174], [7.539, 8.196, 18.393], [0.484, 9.634, 20.226], [9.203, 1.508, 23.392], [5.706, 2.982, 22.008], [2.186, 0.317, 19.678], [5.709, 5.51, 21.816], [2.31, 1.766, 18.223], [5.897, 9.808, 18.085], [0.556, 3.013, 18.267], [4.031, 1.572, 20.007], [3.959, 0.209, 23.763], [2.209, 2.979, 22.003], [0.458, 2.652, 23.815], [9.249, 0.186, 19.712], [5.705, 0.259, 21.804], [3.958, 7.903, 23.82], [7.384, 4.355, 20.068], [2.208, 8.229, 22.006], [8.862, 6.795, 17.781], [5.709, 6.758, 23.403], [9.054, 9.607, 18.036], [3.936, 3.032, 18.574], [5.706, 1.504, 23.393], [2.192, 4.383, 18.179], [3.933, 4.354, 20.18], [0.45, 0.211, 23.763], [5.809, 0.597, 19.67], [2.266, 9.508, 18.143], [2.169, 5.755, 19.712], [9.265, 4.092, 18.225], [2.79, 6.829, 17.58], [7.445, 3.574, 16.188], [7.454, 5.462, 23.78], [9.206, 6.759, 23.402], [3.954, 2.651, 23.822], [3.958, 4.095, 22.297], [2.205, 0.256, 21.81], [0.486, 6.785, 19.438], [3.958, 5.461, 23.772], [5.558, 4.507, 18.186], [5.422, 2.991, 15.155], [7.714, 1.58, 19.343], [5.627, 1.987, 18.064], [6.856, 6.404, 14.808], [4.341, 9.117, 16.285], [1.251, 5.413, 15.572], [5.834, 10.361, 13.285], [8.704, 5.401, 13.209], [9.83, 4.032, 15.04], [9.013, 0.279, 15.729], [4.784, 4.744, 11.792], [6.223, 0.514, 15.584], [0.493, 7.897, 17.171], [7.537, 6.865, 19.955], [2.268, 0.484, 16.049], [7.51, 8.769, 12.283], [6.885, 3.084, 12.538]]}, "structure_after_r2SCAN": {"cell_angstrom": [10.5, 10.5, 29.0], "elements": "O O Si O O O O Si O O O Si O O O Si O Si Si O O O O O O O Si O Si Si O O O Si O O Si O Si O Si O O O O Si O O Si O Si O O O O Si O O Si O O Si Si O O Si Si O Si Si O O O Hf O Hf O Hf Hf Hf Hf Hf O O O O O Hf O O O O O O O Hf O Hf O Hf O Hf O O Hf O Hf O Hf O O O Hf O O O O Hf O O O O O Hf O Hf Hf O O O Hf O Hf O O O O Hf O Hf O O O O Pr O O Sr O O Sr O Sr Sr Sr O Pr O Sr O O", "tags": "01110110011110011111010011011001010100000110011000001100011110110000110111122212122222121112121122212221112212111122212212121121121111112222212111111111111111111", "positions_angstrom": [[8.967, 6.445, 8.218], [9.009, 0.445, 13.075], [3.111, 1.697, 12.744], [4.483, 6.903, 9.716], [9.405, 0.626, 8.104], [7.378, 7.438, 10.12], [9.063, 4.917, 10.299], [9.169, 3.607, 6.349], [5.308, 5.463, 5.391], [3.939, 2.937, 13.294], [1.264, 9.126, 15.337], [0.407, 7.779, 10.99], [2.128, 7.635, 10.995], [7.286, 8.563, 7.982], [1.901, 3.538, 7.631], [0.761, 2.67, 11.342], [8.078, 2.172, 10.015], [2.054, 4.342, 9.024], [9.21, 1.052, 9.674], [2.981, 9.418, 9.712], [4.008, 9.13, 7.471], [3.67, 4.647, 9.154], [6.119, 5.39, 7.823], [0.86, 5.498, 8.892], [3.419, 0.36, 13.534], [10.3, 8.874, 12.024], [3.455, 10.267, 8.466], [5.589, 2.971, 10.303], [3.604, 8.118, 10.436], [6.698, 5.622, 6.271], [3.082, 10.198, 5.309], [0.084, 1.618, 10.314], [2.336, 0.606, 7.643], [8.926, 9.798, 12.018], [7.866, 4.524, 5.924], [1.498, 1.989, 12.604], [9.377, 0.523, 6.478], [7.292, 7.122, 5.916], [1.704, 3.716, 6.029], [3.676, 7.601, 5.176], [1.979, 0.696, 6.048], [0.164, 6.319, 11.608], [4.986, 8.659, 11.21], [3.804, 6.419, 7.355], [4.608, 0.813, 8.989], [6.72, 9.371, 16.01], [6.08, 0.891, 11.335], [8.884, 2.026, 6.025], [8.414, 7.812, 8.893], [9.402, 3.874, 7.934], [4.685, 5.792, 8.546], [0.396, 0.261, 5.9], [1.758, 3.542, 10.384], [5.357, 4.949, 14.639], [2.661, 4.949, 5.466], [9.754, 5.168, 8.839], [0.123, 4.007, 5.667], [10.311, 3.7, 12.146], [6.931, 2.345, 11.144], [6.12, 6.764, 12.467], [9.964, 8.102, 9.617], [7.172, 8.71, 6.348], [9.569, 5.146, 11.866], [3.449, 1.445, 11.145], [8.358, 9.813, 5.979], [4.127, 9.036, 5.854], [3.829, 6.07, 5.772], [2.122, 2.226, 5.472], [6.538, 7.865, 11.423], [4.843, 1.5, 10.406], [5.762, 9.239, 5.682], [8.717, 10.229, 10.438], [4.543, 2.796, 16.112], [8.244, 2.849, 17.885], [8.125, 8.553, 15.843], [4.927, 8.91, 21.871], [1.425, 5.029, 23.351], [3.174, 1.073, 22.974], [4.938, 7.882, 17.916], [8.422, 3.666, 21.881], [6.684, 5.408, 19.282], [3.175, 6.326, 22.979], [10.165, 5.076, 21.399], [8.427, 7.474, 23.406], [10.163, -0.175, 21.388], [1.425, 7.472, 23.401], [4.964, 9.133, 19.663], [1.424, 3.663, 21.876], [8.348, 9.144, 19.698], [6.737, 6.822, 17.68], [1.123, 1.148, 19.176], [6.678, 7.796, 21.59], [1.0, 1.918, 16.17], [3.174, 5.075, 21.395], [4.854, 6.494, 19.436], [3.772, 4.738, 15.858], [8.422, 2.221, 23.403], [8.424, 8.912, 21.871], [10.171, 2.55, 21.587], [10.214, 5.288, 19.182], [10.174, 7.796, 21.587], [1.424, 8.911, 21.872], [8.419, -0.221, 23.345], [1.447, 3.936, 19.76], [8.544, 7.826, 17.969], [1.473, 9.21, 19.801], [10.17, 1.075, 22.973], [6.673, 2.549, 21.589], [3.166, -0.137, 19.286], [6.676, 5.078, 21.397], [3.216, 1.402, 17.934], [6.577, 9.428, 17.651], [1.474, 2.644, 17.958], [4.969, 1.139, 19.63], [4.926, -0.224, 23.344], [3.176, 2.546, 21.584], [1.425, 2.219, 23.396], [10.22, -0.24, 19.319], [6.672, -0.174, 21.385], [4.925, 7.47, 23.401], [8.344, 3.943, 19.68], [3.175, 7.796, 21.587], [9.836, 6.429, 17.357], [6.676, 6.325, 22.984], [10.071, 9.19, 17.653], [4.887, 2.612, 18.183], [6.672, 1.072, 22.974], [3.11, 3.991, 17.783], [4.905, 3.953, 19.751], [1.416, -0.222, 23.344], [6.721, 0.165, 19.286], [3.285, 9.105, 17.662], [3.129, 5.349, 19.32], [10.193, 3.742, 17.814], [3.758, 6.403, 17.083], [8.43, 2.854, 15.871], [8.421, 5.029, 23.361], [10.173, 6.326, 22.983], [4.921, 2.218, 23.403], [4.925, 3.662, 21.878], [3.172, -0.177, 21.391], [1.463, 6.382, 19.019], [4.924, 5.028, 23.353], [6.568, 4.098, 17.741], [6.422, 2.622, 14.812], [8.672, 1.13, 18.959], [6.578, 1.576, 17.74], [7.21, 6.459, 14.705], [5.451, 8.418, 15.611], [1.992, 5.187, 15.255], [5.335, 9.66, 13.416], [8.785, 5.426, 13.208], [10.498, 3.8, 14.857], [9.85, -0.034, 15.336], [4.948, 4.725, 12.201], [6.659, 0.236, 15.163], [1.462, 7.442, 16.694], [8.502, 6.459, 19.521], [2.831, 0.293, 15.813], [7.516, 8.903, 12.249], [7.055, 3.156, 12.489]]}, "notes_on_the_results": {"known_limit": "Where our DFT code holds a lanthanide's 4f shell in the core, it uses pslibrary's PAW files with an added f projector. That projector was set by agreement with VASP, so a repeat in VASP isn't wholly independent. "}, "run_times": ["melt and quench of 2 cells with the learned potential PET-MAD, 64 runs (161 atoms): 2,069 to 5,123 s each on 4 vCPUs (AMD EPYC, Intel Xeon).", "r²SCAN relaxation in our DFT code, 127 runs (161 atoms): 134 to 1,292 s each on 16 vCPUs (AMD EPYC, Intel Xeon).", "HSE06 single point in our DFT code, 4 runs (161 atoms): 418 to 782 s each on 16 vCPUs (AMD EPYC, Intel Xeon)."]}